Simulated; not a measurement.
{"property": "core-level binding energies and their shifts (XPS)", "surface": "hydroxylated monoclinic HfO₂(-111), with 2.3 terminal OH and 2.3 bridging OH per nm²", "species": "H2S (hydrogen sulfide), adsorbed whole. Its S is bonded to 1 Hf of the surface. It donates 1 hydrogen bond.", "structure_from": "r²SCAN+rVV10 in our DFT code relaxed it, after a search with a learned potential. It's the lowest structure found in which the adsorbate stays whole, and its reactions, which may lead lower, weren't searched for. In that functional it lies at -0.95 eV from the clean slab and the free adsorbate.", "series": ["Core levels after adsorption of the hydrides of Si, P, S and Cl on hydroxylated monoclinic HfO₂(-111), with 2.3 terminal OH and 2.3 bridging OH per nm², changing the element", "Core levels after adsorption of the hydrides of group 16 on hydroxylated monoclinic HfO₂(-111), with 2.3 terminal OH and 2.3 bridging OH per nm², changing the element", "Core levels after adsorption of H2S and the thiols, RSH, on hydroxylated monoclinic HfO₂(-111), with 2.3 terminal OH and 2.3 bridging OH per nm², changing the group R", "Core levels after adsorption of H2S on hydroxylated crystalline oxides, changing the oxide", "Core levels after adsorption of H2S on hydroxylated HfO₂, changing its form and face", "Core levels after adsorption of H2S on the metals, nitrides and oxides that meet in selective deposition, changing the surface", "Core levels after adsorption of H2S on monoclinic HfO₂(-111), changing how the surface is ended"], "slab": "The slab was cut from the bulk crystal, with 3 trilayers, of which the lowest is held. Water was split on it, at places that were sought with the learned potential PET-MAD and ranked in r²SCAN+rVV10. Its back has the same ending, which is held too. Here its cell has 14 H, 78 O, 36 Hf and S in all, on 1.31 nm², which makes 0.76 of the added species per nm². A terminal OH can lean over to bridge two Hf at almost no change of energy, so an adsorbate can move it. On the like face of ZrO₂ every OH is bridging.", "definition": "A binding energy is the energy that takes one electron out of that atom's core shell, with the other electrons relaxed and the nuclei held, as in the main line of an X-ray photoelectron spectrum (XPS). It counts from the clean face's vacuum level, with the substrate's own lines held where they are on the clean face, as spectra are aligned in practice. A measured spectrum counts from the sample's Fermi level, and so lies several eV lower, so it's the distances between the lines here, the substrate's included, that compare with one. A shift is this line less the other, so that a positive one is a higher binding energy. Its initial-state part is the change in the depth of the shell's Kohn–Sham level without a hole, and its final-state part is the rest, which is negative where the hole is better screened. Satellites, multiplets and vibrations are left out.", "method": "Plane-wave PAW DFT in VASP 6.6.1, in r²SCAN, HSE06 and PBEsol, all on that one structure, with a cutoff of 450 eV, real-space projectors, Gaussian smearing of 0.05 eV, the Γ point, and the Coulomb kernel cut off across the vacuum. The PAW files are H, O, Hf_sv_GW and S_GW. Each energy is the difference of two self-consistent total energies, with and without the hole (ΔSCF). The hole is spherical and has no spin, and the rest of the core is frozen. The runs have no spin. The electron leaves the slab. Our own classical correction turns the thin slab, with a hole in every cell, into a thick solid with one hole. It treats the hole as a charge in a layered dielectric (after Komsa and Pasquarello, Phys. Rev. Lett. 110, 095505, 2013), whose permittivity is the slab's own answer to a field in r²SCAN. With a hole the bands' fillings are held, with few or no empty bands, so VASP's warnings of too few bands and of their order are expected. The energy is minimised until a step gains under 3 meV, or for at most 16 steps (twice, if those still gain over 30), in PBEsol from the ground state's orbitals, and then in each other functional from the last one's. That aims at the state which grows out of the ground state, though where the hole pulls an empty level down, electrons can drift into it. Charges are Bader's, from critic2, and count the hole's own. They're only a rough guide to a shift, since a hole makes its atom's basin swell, and the border between two atoms of one element moves easily. So a species' gain of Bader electrons overstates what the hole draws from the slab, most of all where its atom is bonded to the surface. A bond here is a distance within about 0.4 Å of the sum of two covalent radii.", "scale": "The calculation gives only differences, so each functional is made to match one measured line of each element, which no shift depends on: S 2p3/2 at 170.2 eV in H2S gas (as given by Jolly, 1980); Hf 4f7/2 at 14.2 eV from the Fermi level in hafnium (as given by the X-Ray Data Booklet), with HSE06 made to match r²SCAN on HfCl4 gas instead; O 1s at 539.9 eV in H2O gas (as given by Ozaki et al., 2016). ", "known_errors": "Our lab check was on OH, water and small molecules on oxides, half of them on TiO₂. r²SCAN missed 14 measured shifts between two lines of one element in one sample by 0.30 eV on average, or 11% of their mean size (HSE06 by 0.31 eV and PBEsol by 0.29 eV), and by 1.1 at most, and had the right sign in 14 of the 14 of 0.2 eV or more. It missed 4 distances between lines of unlike elements by 0.34 eV on average, or 0.16% (HSE06 by 0.26 eV and PBEsol by 0.53 eV), and by 0.5 at most. That met our own marks. It had no case like this one, with such a species on this sort of substrate, so these values' errors may be larger. A transition metal's own line in a compound is less sure: r²SCAN missed 6 measured shifts of Ti, Cr, Fe and Co between gases by 0.45 eV on average, or 18% (HSE06 by 0.30 eV). The scale of Hf is set in a metallic crystal, and carries over to other materials less well. On such scales r²SCAN's binding energies of gases were off from measurements by -0.1 to +0.1 eV for Sn, -1.2 to -0.3 eV for Ti, -1.1 to -0.3 eV for Cr, +0.3 to +0.4 eV for Fe and +0.2 to +0.9 eV for Co (at most 0.3%), and no other element was tested. A distance between such a line and another element's has that error too, and shifts between like compounds should be surer. On the molecules by which we chose the PAW files, r²SCAN's shifts differed on average from those of all-electron PySCF, whose whole core relaxes, by 0.29 eV for S (6%; 6 molecules; 0.05 eV in the final-state part alone), 0.04 eV for Hf (2%; 3 molecules; 0.25 eV in the final-state part alone) and 0.03 eV for O (2%; 8 molecules; 0.05 eV in the final-state part alone). In tests on a few insulators and semiconductors, a line moved by 0.03 eV on average and 0.16 at most with the holes twice as far apart, at the same coverage (21 holes, in PBEsol); by 0.03 eV on average and 0.10 at most with a thicker slab (9 holes, in PBEsol); by 0.01 eV on average and 0.08 at most with a finer k-mesh (15 holes, in PBEsol); by 0.03 eV on average and 0.13 at most with a cutoff of 600 eV and exact projectors (9 holes, in r²SCAN). Between our thin slabs of one compound, the distance of the substrate's own lines from each other varies by up to about 0.4 eV (0.7 in SrTiO₃). No shift of a surface species from a free molecule was checked against measurements, and such a one also has the error of the face's vacuum level. The lines are for this coverage, and include the field of the species in the other cells. In three PBEsol tests outside metals, a quarter of the coverage moved a line by 0.14 to 0.37 eV, or 14 to 27% of the species' change to the vacuum level. A line also depends on its structure: bonds 0.02 Å shorter moved one molecule's Hf 4f by 0.22 eV.", "substrate": {"about": "Its own lines are of a hole on one atom near the clean slab's middle, which is only 5 Å under its outermost atoms, moved by their initial-state shifts to the mean of that element's atoms there.", "binding_energy_eV": {"Hf 4f7/2": {"r²SCAN": 21.33, "HSE06": 21.31, "PBEsol": 20.97}, "O 1s": {"r²SCAN": 535.2, "HSE06": 535.2, "PBEsol": 535.35}}, "standard_deviation_of_those_atoms'_levels_in_r²SCAN_eV": {"Hf": 0.05, "O": 0.21}, "electronic_permittivity_in_the_slab's_middle_in_r²SCAN": 4.5, "change_of_the_vacuum_level_from_the_clean_face's_in_r²SCAN_eV": -0.06}, "lines": [{"line": "S 2p3/2", "atom": "S1", "which_is": "S in H2S, bonded to 2 H, and to Hf of the surface", "atoms_like_it_with_itself": 1, "bond_lengths_ang": {"H": [1.35, 1.4], "surface Hf": [2.82]}, "hydrogen_bonds": ["donated to O, 1.68 Å from the H"], "height_over_the_clean_face's_outermost_heavy_atom_ang": 0.9, "binding_energy_eV": {"r²SCAN": 168.4, "HSE06": 168.46, "PBEsol": 168.34}, "shifts": [{"from": "free H2S's S bonded to 2 H", "eV": {"r²SCAN": -1.8, "HSE06": -1.74, "PBEsol": -1.86}, "initial-state_part_in_r²SCAN_eV": 0.18, "final-state_part_in_r²SCAN_eV": -1.98}], "in_r²SCAN": {"bader_charge_without_and_with_the_hole_e": [-0.28, -0.19], "species'_gain_of_bader_electrons_with_the_hole": 0.25, "correction_for_the_hole's_images_already_included_eV": 2.59}}, {"line": "Hf 4f7/2", "atom": "Hf2", "which_is": "surface Hf bonded to 6 O, and to S of the species", "atoms_like_it_with_itself": 1, "bond_lengths_ang": {"O": [2.04, 2.12, 2.13, 2.14, 2.17, 2.24], "species S": [2.82]}, "height_over_the_clean_face's_outermost_heavy_atom_ang": -1.8, "binding_energy_eV": {"r²SCAN": 21.44, "HSE06": 21.43, "PBEsol": 21.07}, "shifts": [{"from": "the substrate's own line", "eV": {"r²SCAN": 0.11, "HSE06": 0.12, "PBEsol": 0.1}, "initial-state_part_in_r²SCAN_eV": 0.1, "final-state_part_in_r²SCAN_eV": 0.01}], "in_r²SCAN": {"bader_charge_without_and_with_the_hole_e": [2.62, 2.74], "correction_for_the_hole's_images_already_included_eV": 2.27}}], "agreement_of_the_functionals": {"shifts_whose_sign_they_agree_on": 2, "shifts_whose_sign_they_disagree_on": 0, "their_mean_span": "0.07 eV, or 8% of the shifts' mean size"}, "clean_face's_top_atoms'_binding_energies_in_r²SCAN_eV": ["Hf bonded to 7 O, 1.9 Å deep: 21.28", "Hf bonded to 7 O, 2.2 Å deep: 21.59", "Hf bonded to 6 O, 1.9 Å deep: 21.52"], "structure": {"about": "In Å, with z along the outward normal. The atoms with lines are numbered, and the rest of the species and the slab's nearest atoms follow.", "cell_ang": [[11.87, 0.0, 0.0], [-4.945, 11.033, 0.0], [0.0, 0.0, 22.0]], "atoms": ["S1 0.00 0.00 0.00", "Hf2 -0.55 -0.06 -2.76", "H 1.08 -0.87 -0.24", "H 0.76 1.10 -0.17", "O 2.30 -1.81 -0.90", "O -0.48 -0.29 -4.79", "O 1.49 0.51 -2.74", "O -1.79 -1.66 -2.11", "O 0.58 -1.87 -2.87", "O -0.97 2.02 -2.30", "O -2.60 0.38 -3.55", "H 3.11 -1.84 -0.39", "O 1.64 3.10 -1.56", "H 1.51 -3.52 -1.15", "H -2.54 1.67 -0.39", "Hf 2.57 -1.33 -2.91", "H 2.16 3.85 -1.17", "Hf -2.25 0.52 -5.66", "Hf -3.56 -1.60 -3.16", "Hf -0.69 -3.48 -2.64", "Hf -3.04 2.34 -2.87"]}, "run_times": ["the ground state of a slab in VASP, in PBEsol and then r²SCAN and then HSE06, with its answer to a field (129 atoms): 3,858 s on 16 vCPUs (AMD EPYC).", "a core hole of a slab in VASP, in PBEsol and then r²SCAN and then HSE06, 2 runs (129 atoms): 1,710 to 2,155 s each on 16 vCPUs (AMD EPYC)."]}